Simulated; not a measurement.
{"formula": "CsRb2SbBr6", "space_group": "P2_1/c", "property": "orbital make-up of the electronic states", "method": {"name": "r²SCAN+rVV10, with Löwdin's projections of the states", "program": "our DFT code", "known_error": "In our tests on 61 crystals, our DFT code and VASP agreed within 0.05 eV on a centre and 1 point on a share nine times in ten, but another choice of orbitals often changes a share by 10 to 60% of itself, and typically moves a centre by 0.1 eV, or by 0.3 for an early metal's d and 0.7 for a metal's p."}, "notes": ["Our DFT code projects the states on free atoms' orbitals, made orthogonal by Löwdin's method, and our own script averages over energy, so counts and shares are approximate.", "A shell's centre is the mean energy of the middle 80% of its filled states, over all its element's atoms, and its marks are the means around their 10% and 90% points. Its count includes its share of the bonds, so a formally empty shell has one too.", "Energies are from the valence-band top, and states are counted down to −17 eV. A shell may have gaps between its marks, so its centre is a mean and needn't be a level. Weight in a distant band can pull a mark far out, and the centre too.", "The shares of the highest filled and the lowest empty state are means over any states that are degenerate with them. Those within 0.3 eV can differ, since a flatter band nearby can outweigh that state.", "The rest of the states lies in shells that aren't named, such as most elements' outer s, or in no orbital, as between the atoms. Most metals' empty p shells aren't projected on, so their neighbours' counts and shares take in part of that weight.", "The empty d shell of Cs isn't projected on, so the other atoms' shares take in part of that weight.", "These states are calculated without spin–orbit coupling, which would split Br 4p, Cs 5p, Rb 4p and Sb 5p.", "The remaining notes are on the crystal's structure and ground state.", "The gap of a halide in r²SCAN+rVV10 is typically 25 to 35% too narrow, by our tests.", "With spin–orbit coupling a gap in r²SCAN+rVV10 is usually too narrow, so it needn't be nearer the real one than the gap without."], "structure": {"cell": {"a": 7.943, "b": 8.88, "c": 14.301, "beta": 128.89}, "sites": [["Cs", "2a", 0, 0, 0], ["Rb", "4e", 0.2788, 0.0877, 0.7398], ["Sb", "2d", 0.5, 0, 0.5], ["Br", "4e", 0.1154, 0.0811, 0.2748], ["Br", "4e", 0.261, 0.6605, 0.0506], ["Br", "4e", 0.4543, 0.2359, 0.0933]], "relaxed_in": "r²SCAN+rVV10", "starting_structure": "a calculated one from the Alexandria database"}, "values": {"filled_shells": {"Cs 5p": {"electrons_per_atom": 6.0, "centre_eV": -7.36, "lower_mark_eV": -7.4, "upper_mark_eV": -7.2}, "Rb 4p": {"electrons_per_atom": 6.0, "centre_eV": -9.8, "lower_mark_eV": -9.9, "upper_mark_eV": -9.7}, "Sb 5s": {"electrons_per_atom": 2.0, "centre_eV": -7.32, "lower_mark_eV": -11.1, "upper_mark_eV": -0.1}, "Sb 5p": {"electrons_per_atom": 2.1, "centre_eV": null, "lower_mark_eV": null, "upper_mark_eV": -3.4}, "Br 4p": {"electrons_per_atom": 5.6, "centre_eV": -1.64, "lower_mark_eV": -3.2, "upper_mark_eV": -0.9}}, "shares_within_0.3_eV_of_the_valence_band_top_percent": {"Br 4p": 78, "Sb 5s": 20, "the rest": 3}, "shares_within_0.3_eV_of_the_conduction_band_bottom_percent": {"Sb 5p": 57, "Br 4p": 27, "the rest": 16}, "shares_of_the_highest_filled_state_percent": {"Br 4p": 78, "Sb 5s": 20, "the rest": 2}, "shares_of_the_lowest_empty_state_percent": {"Sb 5p": 53, "Br 4p": 25, "the rest": 22}}, "ground_state": {"method": "r²SCAN+rVV10", "program": "our DFT code", "energy_above_hull_meV_per_atom": 45, "magnetic_order": "none"}, "notes_on_the_results": {"notes": ["Part of Sb 5p lies far down, among the s bands, which pull its lower mark down to −12.5 eV, and can pull its centre too, which comes out at −4.18 eV, so neither is given as a value.", "The highest energy at which Cs 5p holds most of the states is −7.26 eV, and the next band begins 3.60 eV above that. The highest energy at which Rb 4p holds most of the states is −9.71 eV, and the next band begins 1.20 eV above that."]}, "run_times": {"this_property": ["Our DFT code, r²SCAN+rVV10 single point with density of states (20 atoms, 36 k-points, 245-point k-mesh for the density of states): 94 s on 16 vCPUs (Intel Xeon)."]}}